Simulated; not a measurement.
{"formula": "CoCu", "space_group": "P-3m1", "property": "orbital make-up of the electronic states", "method": {"name": "r²SCAN, with Löwdin's projections of the states", "program": "our DFT code", "known_error": "In our tests on 61 crystals, our DFT code and VASP agreed within 0.05 eV on a centre and 1 point on a share nine times in ten, but another choice of orbitals often changes a share by 10 to 60% of itself, and typically moves a centre by 0.1 eV, or by 0.3 for an early metal's d and 0.7 for a metal's p."}, "notes": ["Our DFT code projects the states on free atoms' orbitals, made orthogonal by Löwdin's method, and our own script averages over energy, so counts and shares are approximate.", "A shell's centre is the mean energy of the middle 80% of its filled states, over all its element's atoms, and its marks are the means around their 10% and 90% points. Its count includes its share of the bonds, so a formally empty shell has one too.", "Energies are from the Fermi level, and states are counted down to −12 eV. A shell may have gaps between its marks, so its centre is a mean and needn't be a level. Weight in a distant band can pull a mark far out, and the centre too.", "Densities of states are of both spins, and are converged to about 5%, except beside narrow peaks and in dips. Those at the Fermi level are averaged over about 0.1 eV, so beside a steep edge they take in its tail.", "The rest of the states lies in shells that aren't named, such as most elements' outer s, or in no orbital, as between the atoms. Most metals' empty p shells aren't projected on, so their neighbours' counts and shares take in part of that weight.", "The remaining notes are on the crystal's structure and ground state.", "r²SCAN puts the magnetic metals Cr, Fe and Co too low in energy beside many of their compounds, so one that has been made can seem unstable, most of all where that element is among its competing phases.", "r²SCAN can give a metal moments that are too large, or that the real one lacks, and can choose the wrong order."], "caution": "The crystal's structure or ground state is in some doubt; see the notes after the results.", "structure": {"cell": {"a": 2.493, "c": 12.374}, "sites": [["Co", "1a", 0, 0, 0], ["Co", "2d", "1/3", "2/3", 0.1616], ["Cu", "1b", 0, 0, 0.5], ["Cu", "2d", "1/3", "2/3", 0.6688]], "relaxed_in": "r²SCAN", "starting_structure": "a calculated one from the Open Quantum Materials Database"}, "values": {"filled_shells": {"Co 3d": {"electrons_per_atom": 7.8, "centre_eV": -2.77, "lower_mark_eV": -4.9, "upper_mark_eV": -0.8}, "Cu 3d": {"electrons_per_atom": 9.8, "centre_eV": -3.09, "lower_mark_eV": -4.7, "upper_mark_eV": -1.7}}, "states_at_the_fermi_level_per_eV_per_atom": 0.59, "mean_states_per_eV_per_atom_in_ranges_from_the_fermi_level": {"−1.5 to 0 eV": 0.83, "−0.3 to 0 eV": 0.62, "0 to 0.3 eV": 0.55, "0 to 1.5 eV": 0.71}, "shares_at_the_fermi_level_percent": {"Co 3d": 67, "Cu 3d": 10, "the rest": 23}, "states_at_the_fermi_level_per_eV_per_atom_of_its_element": {"Co 3d": 0.8, "Cu 3d": 0.12}}, "ground_state": {"method": "r²SCAN", "program": "our DFT code", "energy_above_hull_meV_per_atom": 52, "magnetic_order": "antiferromagnetic", "kind_of_order_is_decided_in_this_method": false}, "notes_on_the_results": {"notes": ["Within 1.5 eV of the Fermi level the density of states, per eV and atom and averaged over about 0.1 eV, is highest (1.43) at the lower end of that range. Within 1.5 eV of the Fermi level it is lowest (0.48) at −0.40 eV.", "The remaining notes are on the crystal's structure and ground state.", "Another structure of this formula, one from OQMD in space group P3m1, lies 10 meV per atom below the crystal.", "The magnetic order is undecided, since the lowest states are too close to rank with confidence."]}, "run_times": {"this_property": ["Our DFT code, r²SCAN single point with density of states (12 atoms, 768 k-points, 2,700-point k-mesh for the density of states, spin-polarised): 74 s on 16 vCPUs (Intel Xeon)."]}}